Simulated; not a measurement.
{"formula": "BaCaPdO3", "space_group": "C2/m", "property": "orbital make-up of the electronic states", "method": {"name": "r²SCAN, with Löwdin's projections of the states", "program": "our DFT code", "known_error": "In our tests on 61 crystals, our DFT code and VASP agreed within 0.05 eV on a centre and 1 point on a share nine times in ten, but another choice of orbitals often changes a share by 10 to 60% of itself, and typically moves a centre by 0.1 eV, or by 0.3 for an early metal's d and 0.7 for a metal's p."}, "notes": ["Our DFT code projects the states on free atoms' orbitals, made orthogonal by Löwdin's method, and our own script averages over energy, so counts and shares are approximate.", "A shell's centre is the mean energy of the middle 80% of its filled states, over all its element's atoms, and its marks are the means around their 10% and 90% points. Its count includes its share of the bonds, so a formally empty shell has one too.", "What a shell has below the lowest energy that is counted, as in the 2s bands of N, O and F, is left out, so its count can be short.", "Energies are from the valence-band top, and states are counted down to −12 eV, or −17 for Ba 5p. A shell may have gaps between its marks, so its centre is a mean and needn't be a level. Weight in a distant band can pull a mark far out, and the centre too.", "The shares of the highest filled and the lowest empty state are means over any states that are degenerate with them. Those within 0.3 eV can differ, since a flatter band nearby can outweigh that state.", "The rest of the states lies in shells that aren't named, such as most elements' outer s, or in no orbital, as between the atoms. Most metals' empty p shells aren't projected on, so their neighbours' counts and shares take in part of that weight.", "The empty d shells of Ba and Ca are projected on for the shares, and not for the counts.", "The d shells of Ba and Ca are wide enough to take in part of the neighbours' states, so their weight in the filled states can be too high.", "These states are calculated without spin–orbit coupling, which would split Ba 5p."], "caution": "The crystal's structure or ground state is in some doubt; see the notes after the results.", "structure": {"cell": {"a": 13.2, "b": 3.978, "c": 7.231, "beta": 105.56}, "sites": [["Ba", "4i", 0.1445, 0, 0.0769], ["Ca", "4i", 0.1488, 0, 0.5691], ["Pd", "4i", 0.4978, 0, 0.7292], ["O", "4i", 0, 0, 0.2966], ["O", "4i", 0.3356, 0, 0.6475], ["O", "4i", 0.3425, 0, 0.1942]], "relaxed_in": "r²SCAN", "starting_structure": "a calculated one from the Alexandria database"}, "values": {"filled_shells": {"Ba 5p": {"electrons_per_atom": 5.8, "centre_eV": -11.73, "lower_mark_eV": -12.1, "upper_mark_eV": -10.4}, "Pd 4d": {"electrons_per_atom": 8.6, "centre_eV": -2.68, "lower_mark_eV": -5.1, "upper_mark_eV": -0.5}, "O 2p": {"electrons_per_atom": 5.2, "centre_eV": -2.72, "lower_mark_eV": -5.0, "upper_mark_eV": -0.8}}, "shares_within_0.3_eV_of_the_valence_band_top_percent": {"Pd 4d": 48, "O 2p": 46, "Ca 3d": 1, "Ba 5d": 1, "the rest": 3}, "shares_within_0.3_eV_of_the_conduction_band_bottom_percent": {"Pd 4d": 55, "O 2p": 24, "Ba 5d": 2, "Ca 3d": 1, "the rest": 17}, "shares_of_the_highest_filled_state_percent": {"Pd 4d": 49, "O 2p": 47, "Ba 5d": 1, "Ca 3d": 1, "the rest": 1}, "shares_of_the_lowest_empty_state_percent": {"Pd 4d": 59, "O 2p": 20, "Ba 5d": 4, "Ca 3d": 2, "the rest": 16}}, "ground_state": {"method": "r²SCAN", "program": "our DFT code", "energy_above_hull_meV_per_atom": 50, "magnetic_order": "none"}, "notes_on_the_results": {"notes": ["The highest energy at which Ba 5p holds most of the states is −11.32 eV, and the next band begins 4.50 eV above that.", "The remaining notes are on the crystal's structure and ground state.", "In our tests on compounds of Rh, Ir, Pd, Pt or Au with oxygen or a halogen, so narrow a gap in r²SCAN was typically 45 to 65% narrower than HSE06's, which may itself be too wide."]}, "run_times": {"this_property": ["Our DFT code, r²SCAN single point with density of states, 2 runs (12 atoms, 320 k-points, 1,800-point k-mesh for the density of states): 39 to 41 s each on 16 vCPUs (AMD EPYC).", "Of these, the runs added for the analysis of the shells (methods run: r²SCAN) used 10 vCPU-minutes.", "Of these, the runs added for the analysis of the band edges (methods run: r²SCAN) used 11 vCPU-minutes.", "A calculation may also rest on runs that weren't added for it."]}}